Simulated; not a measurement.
{"material": "ZrO2 with Ge on 12.5% of the cation sites, with the dopants filling adjacent cation planes in turn, normal to the polar phase's a axis, stress-free", "series": ["ZrO2 with 4 Ge on cation sites, in a cell of 32 formula units, stress-free: the dopants' arrangement changes", "ZrO2 with 4 X on cation sites, in a cell of 32 formula units, with the dopants filling adjacent cation planes in turn, normal to the polar phase's a axis, stress-free: the element X changes"], "method": "Plane-wave PAW DFT in our DFT code, with static nuclei, in a neutral periodic cell of 32 formula units, Zr28Ge4O64. Structures were searched with the learned potential PET-MAD, which also proposed the steps, and relaxed on r²SCAN+rVV10's forces at the k-point (¼, ¼, ¼). Values in r²SCAN, PBEsol and LDA are each relaxed again in that functional, on its own lattice, and HSE06's are single points on the r²SCAN+rVV10 structures. Energies, gaps and charges are taken on four k-points that include Γ, after a search for lower electronic states, which also tries spin in the main method, and in the others if the gap is narrow. A gap is between the last filled and the first empty level there, a defect's included. The smooth cutoff is centred at 570 eV, or 510 eV in HSE06. The cell's edges are free and its angles held. The polar phase's long axis is a, its polar and spacer layers alternate along b, and its polar axis is c. Space groups are those of the pure oxides. The starting state was tested for a plateau by relaxing its atoms further, towards 0.001 eV/Å, and then its cell if they moved, and any fall of over 0.5 meV per formula unit was kept. The reversed states and any minimum on a route weren't tested so. VASP 6.6.1 repeated the r²SCAN+rVV10 points at (¼, ¼, ¼) and 600 eV. Coordinations are Hoppe's effective ones, with their weighted bond lengths. The dopants' and vacancies' sites aren't searched again in the reversed state, so it can differ in energy. Uniform reversal is a climbing elastic band on which the rows of anions along c are held in step, as is the ions' net shift along a and b. The atoms are otherwise free. A barrier is its top over the starting state. That top wasn't tested for a second unstable direction, so a lower way may lie beside it. The polarisation is half the charge that a reversal moves along c, by Berry phases. Those phases, and the images' and the reversed state's energies, are at (¼, ¼, ¼). The steepest slope is the field along c at which the band's own path would run downhill throughout. Nothing is relaxed in a field, so it only estimates the intrinsic coercive field. Real films switch by nuclei and moving walls, at lower fields. The free path holds no atoms, and its barrier depends on the cell's size. It was searched with PET-MAD, on which its way between the saddles rests. The other methods have only the saddle that is highest in the main one.", "known_errors": ["The checks against measurements give mean differences, for r²SCAN+rVV10 unless another method is named. Our marks were set beforehand. A value's is in brackets, and changes between compositions or stresses have to be within 50% of their size, with 80% going the right way.", "The polarisation by the tetragonal route, against spontaneous ones inferred from Y-doped HfO2 films: 12% off on 3 values (mark 20%). This met our marks.", "That polarisation, against √3 times the remanent one of (111) HfO2 films with Ce, Y or Zr: 2.1 times as large on 5 values (mark 20%); the changes are 46% off; 2 of 2 go the right way. This missed our marks. A remanent value counts only the part of a film that is polar and switches.", "The steepest slope of a uniform reversal's energy against its polarisation, on the route where it's least, against the coercive fields along c of (111) HfO2 films with Ce, Y or Zr: 7.7 times as large on 5 values (mark 50%). This missed our marks. Films switch by nuclei and moving walls.", "Barriers have no measured values. Other dopants weren't checked, nor the effects of vacancies or strain.", "VASP's r²SCAN+rVV10 differs by 4% on 22 barriers (of 74 meV per formula unit on average).", "In undoped crystals, on 24 barriers (of 106 meV per formula unit on average), the differences from the RPA are 5% for r²SCAN+rVV10, 7% for r²SCAN, 5% for PBEsol, 9% for LDA and 12% for HSE06.", "The free path is searched twice, the second time harder, and the lower sound one is kept. ", "Our DFT code warns that the Berry phases' mesh is coarse, but 2×2×4 k-points changed 15 polarisations by 0.3% at most.", "Another quasi-random arrangement of the dopants changed 48 uniform barriers by 11% on average, and 37 meV per formula unit at most."], "starting_state": {"r²SCAN+rVV10": {"a_b_c_A": [5.242, 5.033, 5.077], "volume_per_cation_site_A3": 33.49, "by_element": {"Ge": {"coordination": 5.1, "bond_A": 1.878, "bader_charge_e": 2.51}, "Zr": {"coordination": 6.6, "bond_A": 2.14, "bader_charge_e": 2.69}, "O": {"coordination": 3.1, "bond_A": 2.092, "bader_charge_e": -1.33}}, "mean_anion_shifts_from_fluorite_A": {"tetragonal_along_a": 0.355, "polar_along_c": 0.208, "antipolar_along_c": 0.307}}, "gap_eV": {"r²SCAN+rVV10": 3.95, "HSE06": 5.1}}, "uniform_reversal": {"by the tetragonal structure": {"motion": "The threefold oxygens go back through their fluorite sites, and the same layers end polar.", "barrier_meV_per_formula_unit": {"r²SCAN+rVV10": 47.1, "r²SCAN": 46.3, "HSE06": 47.7, "r²SCAN+rVV10 in VASP": 46.4}, "polarisation_uC_per_cm2": {"r²SCAN+rVV10": 37.3, "r²SCAN": 35.0, "PBEsol": 38.4, "LDA": 40.5}, "steepest_slope_as_a_field_there_and_back_MV_per_cm": {"r²SCAN+rVV10": [24.4, 17.3], "r²SCAN": [29.4, 15.9], "PBEsol": [18.5, 15.0], "LDA": [23.2, 19.2]}, "reversed_state's_energy_meV_per_formula_unit": {"r²SCAN+rVV10": 2.5, "r²SCAN": 1.2, "PBEsol": 1.9, "LDA": 3.2}, "r²SCAN+rVV10": {"tetragonal_minimum": "yes", "anions'_mean_travel_against_the_cations_A": 0.408, "effective_charge_of_an_anion_over_that_travel_e": -1.91, "images": {"charge_switched_uC_per_cm2": [0.0, 4.7, 9.5, 13.2, 19.1, 26.8, 40.1, 47.4, 54.8, 61.5, 68.1, 74.6], "energy_meV_per_formula_unit": [0.0, 6.3, 25.5, 37.9, 27.0, 8.5, -0.7, 15.9, 38.4, 47.3, 37.7, 15.0, 2.5], "largest_force_left_eV_per_A": 0.05}}, "top": {"r²SCAN+rVV10": {"a_b_c_A": [5.23, 5.055, 5.07], "volume_per_cation_site_A3": 33.51, "by_element": {"Ge": {"coordination": 5.0, "bond_A": 1.892, "bader_charge_e": 2.49}, "Zr": {"coordination": 6.2, "bond_A": 2.128, "bader_charge_e": 2.69}, "O": {"coordination": 2.9, "bond_A": 2.085, "bader_charge_e": -1.33}}, "mean_anion_shifts_from_fluorite_A": {"tetragonal_along_a": 0.336, "polar_along_c": -0.087, "antipolar_along_c": -0.115}}, "gap_eV": {"r²SCAN+rVV10": 3.87, "HSE06": 4.97}}}, "with the layers changing roles": {"motion": "The spacer layers turn polar as the polar ones turn into spacers. Halfway is the Pbcn structure, or the tetragonal one where the antipolar shift vanishes.", "barrier_meV_per_formula_unit": {"r²SCAN+rVV10": 25.1, "r²SCAN": 25.3, "PBEsol": 21.6, "LDA": 20.7, "HSE06": 28.3, "r²SCAN+rVV10 in VASP": 23.4}, "polarisation_uC_per_cm2": {"r²SCAN+rVV10": 37.3, "r²SCAN": 35.0, "PBEsol": 38.4, "LDA": 40.5}, "steepest_slope_as_a_field_there_and_back_MV_per_cm": {"r²SCAN+rVV10": [8.1, 7.1], "r²SCAN": [7.2, 7.8], "PBEsol": [6.7, 7.7], "LDA": [8.5, 6.8]}, "reversed_state's_energy_meV_per_formula_unit": {"r²SCAN+rVV10": 2.3, "r²SCAN": 1.1, "PBEsol": 1.7, "LDA": 3.0}, "antipolar_shift_near_halfway_A": {"r²SCAN+rVV10": 0.1, "r²SCAN": 0.11, "PBEsol": 0.09, "LDA": 0.09}, "r²SCAN+rVV10": {"anions'_mean_travel_against_the_cations_A": 0.408, "effective_charge_of_an_anion_over_that_travel_e": -1.91, "images": {"charge_switched_uC_per_cm2": [0.0, 4.3, 9.0, 15.7, 26.2, 39.3, 50.0, 54.6, 59.4, 63.7, 66.8, 71.2, 74.6], "energy_meV_per_formula_unit": [0.0, 6.4, 11.4, 19.2, 23.4, 23.1, 25.0, 24.1, 19.9, 14.1, 10.3, 4.0, 2.3], "largest_force_left_eV_per_A": 0.08}}, "top": {"r²SCAN+rVV10": {"a_b_c_A": [5.243, 5.046, 5.056], "volume_per_cation_site_A3": 33.44, "by_element": {"Ge": {"coordination": 5.5, "bond_A": 1.921, "bader_charge_e": 2.5}, "Zr": {"coordination": 6.1, "bond_A": 2.122, "bader_charge_e": 2.69}, "O": {"coordination": 2.9, "bond_A": 2.084, "bader_charge_e": -1.33}}, "mean_anion_shifts_from_fluorite_A": {"tetragonal_along_a": 0.339, "polar_along_c": -0.061, "antipolar_along_c": 0.137}}, "gap_eV": {"r²SCAN+rVV10": 3.99, "HSE06": 5.1}}}, "across the cation planes": {"motion": "The threefold oxygens go on through a plane of cations, by the Pbcm structure. That moves charge the opposite way to the other two routes.", "barrier_meV_per_formula_unit": {"r²SCAN+rVV10": 167.3, "r²SCAN": 185.1, "PBEsol": 161.6, "LDA": 154.2, "HSE06": 209.0, "r²SCAN+rVV10 in VASP": 165.9}, "polarisation_uC_per_cm2": {"r²SCAN+rVV10": 84.2, "r²SCAN": 85.8, "PBEsol": 83.5, "LDA": 83.4}, "steepest_slope_as_a_field_there_and_back_MV_per_cm": {"r²SCAN+rVV10": [15.3, 15.5], "r²SCAN": [16.1, 16.7], "PBEsol": [14.2, 14.5], "LDA": [14.3, 14.0]}, "reversed_state's_energy_meV_per_formula_unit": {"r²SCAN+rVV10": 2.4, "r²SCAN": 1.2, "PBEsol": 1.9, "LDA": 3.2}, "r²SCAN+rVV10": {"anions'_mean_travel_against_the_cations_A": 0.861, "effective_charge_of_an_anion_over_that_travel_e": -2.04, "images": {"charge_switched_uC_per_cm2": [0.0, 10.5, 24.2, 41.9, 62.4, 83.1, 105.7, 127.3, 145.9, 160.8, 168.3], "energy_meV_per_formula_unit": [0.0, 14.2, 57.8, 105.6, 147.9, 167.3, 147.5, 103.2, 50.2, 7.7, 2.4], "largest_force_left_eV_per_A": 0.04}}, "top": {"r²SCAN+rVV10": {"a_b_c_A": [5.235, 4.948, 4.986], "volume_per_cation_site_A3": 32.3, "by_element": {"Ge": {"coordination": 5.6, "bond_A": 1.943, "bader_charge_e": 2.49}, "Zr": {"coordination": 6.1, "bond_A": 2.126, "bader_charge_e": 2.67}, "O": {"coordination": 3.0, "bond_A": 2.081, "bader_charge_e": -1.33}}, "mean_anion_shifts_from_fluorite_A": {"tetragonal_along_a": 0.356, "polar_along_c": 0.621, "antipolar_along_c": 0.624}}, "gap_eV": {"r²SCAN+rVV10": 3.56, "HSE06": 4.64}}}}, "easiest_uniform_route": {"r²SCAN+rVV10": "with the layers changing roles", "r²SCAN": "with the layers changing roles", "PBEsol": "with the layers changing roles", "LDA": "with the layers changing roles", "HSE06": "with the layers changing roles", "r²SCAN+rVV10 in VASP": "with the layers changing roles"}, "lowest_free_path_found": {"search": "PET-MAD relaxed 14 paths, towards 3 reversed states. The one that was kept, by its r²SCAN+rVV10 top, began as the route with the layers changing roles, taken as a moving front. It has 3 high summits in PET-MAD, of which r²SCAN+rVV10 refined 1.", "barrier_meV_per_formula_unit": {"r²SCAN+rVV10": 14.6, "r²SCAN": 15.6, "PBEsol": 13.7, "LDA": 10.6, "HSE06": 16.6, "r²SCAN+rVV10 in VASP": 14.2}, "r²SCAN+rVV10": {"barrier_eV_per_cell": 0.47, "barrier_over_the_lowest_uniform_one": 0.58, "rows_of_oxygen_at_the_top": {"under a fifth of the way": 2, "on their way": 7, "over four fifths of the way": 7}}, "top": {"r²SCAN+rVV10": {"a_b_c_A": [5.208, 5.057, 5.076], "volume_per_cation_site_A3": 33.42, "by_element": {"Ge": {"coordination": 5.3, "bond_A": 1.887, "bader_charge_e": 2.52}, "Zr": {"coordination": 6.3, "bond_A": 2.134, "bader_charge_e": 2.69}, "O": {"coordination": 3.0, "bond_A": 2.085, "bader_charge_e": -1.34}}, "mean_anion_shifts_from_fluorite_A": {"tetragonal_along_a": 0.32, "polar_along_c": -0.073, "antipolar_along_c": 0.149}}, "gap_eV": {"r²SCAN+rVV10": 4.18, "HSE06": 5.31}}}, "r²SCAN+rVV10_structure_at_the_top_with_the_layers_changing_roles": {"cell_A": [[10.486, 0.0, 0.0], [0.0, 10.092, 0.0], [0.0, 0.0, 10.112]], "fractional_positions": {"Ge": "0.0338 0.9985 0.0149; 0.0256 0.0185 0.5021; 0.9687 0.2428 0.2545; 0.9771 0.7508 0.7707", "Zr": "0.9868 0.2524 0.7652; 0.0061 0.4935 0.0279; 0.0153 0.4969 0.5140; 0.9866 0.7671 0.2837; 0.2448 0.0001 0.2638; 0.2393 0.9932 0.7653; 0.2510 0.2498 0.0168; 0.2581 0.2574 0.5168; 0.2536 0.5008 0.2692; 0.2462 0.4959 0.7688; 0.2492 0.7465 0.0133; 0.2505 0.7490 0.5203; 0.5007 0.9949 0.0163; 0.5027 0.9960 0.5206; 0.4954 0.2507 0.2635; 0.4945 0.2543 0.7666; 0.5065 0.4978 0.0178; 0.5127 0.4989 0.5172; 0.4939 0.7515 0.2709; 0.4975 0.7491 0.7688; 0.7378 0.0005 0.2695; 0.7439 0.9985 0.7706; 0.7507 0.2489 0.0132; 0.7573 0.2493 0.5140; 0.7540 0.5035 0.2676; 0.7523 0.5004 0.7688; 0.7589 0.7565 0.0247; 0.7590 0.7574 0.5290", "O": "0.1658 0.0939 0.1063; 0.0733 0.1355 0.3623; 0.1585 0.0935 0.6020; 0.0795 0.1207 0.8774; 0.0894 0.3429 0.1544; 0.1663 0.3948 0.4073; 0.1065 0.3556 0.6428; 0.1444 0.3820 0.8999; 0.1607 0.5977 0.1189; 0.1007 0.6372 0.3820; 0.1710 0.5977 0.6182; 0.0866 0.6468 0.8767; 0.0857 0.8695 0.1454; 0.1412 0.8954 0.4086; 0.0905 0.8520 0.6672; 0.1620 0.8993 0.9192; 0.4044 0.1309 0.1277; 0.3343 0.1399 0.3717; 0.4069 0.1378 0.6247; 0.3344 0.1365 0.8714; 0.3496 0.3759 0.1431; 0.4085 0.3793 0.3927; 0.3574 0.3835 0.6439; 0.3973 0.3782 0.8945; 0.4080 0.6312 0.1292; 0.3476 0.6367 0.3789; 0.4145 0.6399 0.6229; 0.3440 0.6315 0.8763; 0.3437 0.8721 0.1474; 0.3949 0.8820 0.3944; 0.3491 0.8797 0.6445; 0.3994 0.8746 0.8937; 0.6549 0.1166 0.1246; 0.5876 0.1166 0.3784; 0.6605 0.1147 0.6240; 0.5864 0.1152 0.8763; 0.6026 0.3723 0.1435; 0.6596 0.3765 0.3947; 0.6071 0.3712 0.6436; 0.6483 0.3722 0.8924; 0.6602 0.6167 0.1270; 0.5982 0.6167 0.3754; 0.6635 0.6175 0.6289; 0.5957 0.6147 0.8773; 0.5950 0.8742 0.1454; 0.6484 0.8707 0.3985; 0.6015 0.8733 0.6461; 0.6514 0.8731 0.8989; 0.9211 0.1154 0.1173; 0.8293 0.1607 0.3465; 0.9164 0.1173 0.6083; 0.8300 0.1536 0.8581; 0.8520 0.3666 0.1413; 0.9199 0.3808 0.3761; 0.8558 0.3763 0.6358; 0.8977 0.3932 0.8878; 0.9088 0.6241 0.1418; 0.8486 0.6388 0.3911; 0.9228 0.6281 0.6421; 0.8433 0.6532 0.8738; 0.8358 0.8587 0.1767; 0.9030 0.9077 0.4232; 0.8437 0.8514 0.6839; 0.9160 0.8961 0.9202"}}, "run_times": ["tighter r²SCAN+rVV10 relaxations of the phases in our DFT code, 4 runs (96 atoms): 50 to 172 s each on 8 vCPUs (AMD EPYC, Intel Xeon).", "one route's r²SCAN+rVV10 relaxations and elastic bands in our DFT code, with starts and steps from PET-MAD, 4 runs (96 atoms): 956 to 2,661 s each on 8 vCPUs (AMD EPYC, Intel Xeon).", "a search for paths with PET-MAD, and its r²SCAN+rVV10 saddles in our DFT code, 2 runs (96 atoms): 740 to 2,529 s each on 16 vCPUs (AMD EPYC, Intel Xeon).", "r²SCAN+rVV10 single points in our DFT code, with a search for lower electronic states and Bader charges (96 atoms): 1,215 s on 8 vCPUs (Intel Xeon).", "the phases, bands and saddle relaxed again in r²SCAN, in our DFT code, with steps from PET-MAD (96 atoms): 1,204 s on 8 vCPUs (Intel Xeon).", "tighter r²SCAN relaxations of the phases in our DFT code (96 atoms): 375 s on 8 vCPUs (Intel Xeon).", "r²SCAN single points in our DFT code, with a search for lower electronic states (96 atoms): 706 s on 8 vCPUs (Intel Xeon).", "the phases, bands and saddle relaxed again in PBEsol, in our DFT code, with steps from PET-MAD (96 atoms): 1,031 s on 8 vCPUs (Intel Xeon).", "tighter PBEsol relaxations of the phases in our DFT code (96 atoms): 261 s on 8 vCPUs (Intel Xeon).", "PBEsol single points in our DFT code, with a search for lower electronic states (96 atoms): 380 s on 8 vCPUs (Intel Xeon).", "the phases, bands and saddle relaxed again in LDA, in our DFT code, with steps from PET-MAD (96 atoms): 1,876 s on 8 vCPUs (Intel Xeon).", "tighter LDA relaxations of the phases in our DFT code (96 atoms): 356 s on 8 vCPUs (Intel Xeon).", "LDA single points in our DFT code, with a search for lower electronic states (96 atoms): 110 s on 8 vCPUs (Intel Xeon).", "HSE06 single points in our DFT code, with a search for lower electronic states (96 atoms): 2,295 s on 16 vCPUs (Intel Xeon).", "r²SCAN+rVV10 single points in our DFT code, with a search for lower electronic states and Berry phases (96 atoms): 2,543 s on 8 vCPUs (Intel Xeon).", "r²SCAN single points in our DFT code, with a search for lower electronic states and Berry phases (96 atoms): 1,552 s on 8 vCPUs (Intel Xeon).", "PBEsol single points in our DFT code, with a search for lower electronic states and Berry phases (96 atoms): 1,177 s on 8 vCPUs (Intel Xeon).", "LDA single points in our DFT code, with a search for lower electronic states and Berry phases (96 atoms): 1,156 s on 8 vCPUs (Intel Xeon)."]}